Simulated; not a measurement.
{"formula": "Hf3CAs", "space_group": "Cmcm", "property": "orbital make-up of the electronic states", "method": {"name": "r²SCAN, with Löwdin's projections of the states", "program": "our DFT code", "known_error": "In our tests on 61 crystals, our DFT code and VASP agreed within 0.05 eV on a centre and 1 point on a share nine times in ten, but another choice of orbitals often changes a share by 10 to 60% of itself, and typically moves a centre by 0.1 eV, or by 0.3 for an early metal's d and 0.7 for a metal's p."}, "notes": ["Our DFT code projects the states on free atoms' orbitals, made orthogonal by Löwdin's method, and our own script averages over energy, so counts and shares are approximate.", "A shell's centre is the mean energy of the middle 80% of its filled states, over all its element's atoms, and its marks are the means around their 10% and 90% points. Its count includes its share of the bonds, so a formally empty shell has one too.", "Energies are from the Fermi level, and states are counted down to −17 eV. A shell may have gaps between its marks, so its centre is a mean and needn't be a level. Weight in a distant band can pull a mark far out, and the centre too.", "Densities of states are of both spins, and are converged to about 5%, except beside narrow peaks and in dips. Those at the Fermi level are averaged over about 0.1 eV, so beside a steep edge they take in its tail.", "The rest of the states lies in shells that aren't named, such as most elements' outer s, or in no orbital, as between the atoms. Most metals' empty p shells aren't projected on, so their neighbours' counts and shares take in part of that weight.", "These states are calculated without spin–orbit coupling, which would split Hf 5d."], "values": {"filled_shells": {"Hf 5d": {"electrons_per_atom": 3.0, "centre_eV": -2.72, "lower_mark_eV": null, "upper_mark_eV": -0.5}, "C 2p": {"electrons_per_atom": 3.3, "centre_eV": -3.57, "lower_mark_eV": -5.4, "upper_mark_eV": -2.3}, "As 4s": {"electrons_per_atom": 1.4, "centre_eV": -12.14, "lower_mark_eV": -12.9, "upper_mark_eV": -9.2}, "As 4p": {"electrons_per_atom": 3.7, "centre_eV": -4.25, "lower_mark_eV": -6.0, "upper_mark_eV": -2.3}}, "states_at_the_fermi_level_per_eV_per_atom": 0.36, "mean_states_per_eV_per_atom_in_ranges_from_the_fermi_level": {"−1.5 to 0 eV": 0.54, "−0.3 to 0 eV": 0.38, "0 to 0.3 eV": 0.3, "0 to 1.5 eV": 0.36}, "shares_at_the_fermi_level_percent": {"Hf 5d": 86, "C 2p": 4, "As 4p": 4, "the rest": 6}, "states_at_the_fermi_level_per_eV_per_atom_of_its_element": {"Hf 5d": 0.51, "C 2p": 0.071, "As 4s": 0.008, "As 4p": 0.065}}, "structure": {"cell": {"a": 3.451, "b": 11.051, "c": 8.657}, "sites": [["Hf", "4c", 0, 0.058, 0.25], ["Hf", "8f", 0, 0.3694, 0.0562], ["C", "4a", 0, 0, 0], ["As", "4c", 0, 0.7457, 0.25]], "relaxed_in": "r²SCAN", "starting_structure": "a calculated one from the Alexandria database"}, "ground_state": {"method": "r²SCAN", "program": "our DFT code", "energy_above_hull_meV_per_atom": 0, "magnetic_order": "none"}, "notes_on_the_results": {"notes": ["Part of Hf 5d lies far down, among the s bands, which pull its lower mark down to −8.2 eV, so that isn't given as a value.", "Within 1.5 eV of the Fermi level the density of states, per eV and atom and averaged over about 0.1 eV, is highest (0.87) at the lower end of that range. Within 1.5 eV of the Fermi level it is lowest (0.25) at +0.35 eV."]}, "run_times": {"this_property": ["Our DFT code, r²SCAN single point with density of states (10 atoms, 484 k-points, 3,200-point k-mesh for the density of states): 54 s on 16 vCPUs (AMD EPYC)."]}}